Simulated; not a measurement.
{"formula": "Sn3Te2S", "space_group": "Immm", "property": "lattice thermal conductivity", "of": {"temperature_K": 300}, "method": {"name": "harmonic phonons by finite displacements in r²SCAN+rVV10", "program": "Our DFT code for the forces and phonopy 4.13 for the interpolation, with our own scripts for the force constants and sums", "known_error": "In our tests of r²SCAN, 11 of 136 crystals with a measured structure had an imaginary mode, and in 7 crystals whose lowest mode was at 20i to 73i cm⁻¹, VASP's lay within 9 cm⁻¹ of it."}, "notes": ["The electrons are smeared by 0.15 eV, which weakens any anomaly that comes from the Fermi surface.", "In a metal an imaginary mode can depend on the functional: in our test on a compound without moments, one of about 70i cm⁻¹ in r²SCAN was a real 75 in PBEsol.", "The k-points can move a metal's low modes far: in our tests a denser mesh raised one by half in one metal, and made a large imaginary one real in another.", "The values leave out spin–orbit coupling.", "The remaining notes are on the crystal's structure and ground state.", "The ground state's two gaps alone don't show whether spin–orbit coupling has inverted the bands."], "caution": "Some of these results are doubtful; see the notes after them.", "values": {"conductivity_W_per_m_K": null}, "structure": {"cell": {"a": 4.342, "b": 6.194, "c": 13.003}, "sites": [["Sn", "2a", 0, 0, 0], ["Sn", "4i", 0, 0, 0.3506], ["Te", "4j", 0.5, 0, 0.1737], ["S", "2d", 0.5, 0, 0.5]], "relaxed_in": "r²SCAN+rVV10", "starting_structure": "a calculated one from the Alexandria database"}, "ground_state": {"method": "r²SCAN+rVV10", "program": "our DFT code", "energy_above_hull_meV_per_atom": 71, "magnetic_order": "none"}, "notes_on_the_results": {"notes": ["No conductivity was calculated, since the Boltzmann equation needs every phonon to be real.", "The imaginary modes weren't calculated again with more k-points, although too few can make one where the bands are steep.", "There are imaginary modes at 3 of the 5 wavevectors that were calculated. The lowest calculated mode is 117i cm⁻¹ at Γ. It has 62% of its kinetic energy on S and 36% on Sn, and moves the atoms mostly along b. S moves furthest. So the crystal, as calculated, would distort at 0 K, unless zero-point motion prevents it. Heat can make such a structure stable, which harmonic phonons can't show.", "The remaining notes are on the crystal's structure and ground state.", "The ground state's bands, in r²SCAN+rVV10, touch or overlap only slightly, and that functional can close a real gap."]}, "run_times": {"this_property": ["Our DFT code, r²SCAN+rVV10 single point (6 atoms, 512 k-points): 16 s on 4 vCPUs (AMD EPYC).", "Our DFT code, r²SCAN+rVV10 single point, 31 runs: from 10 s (6 atoms, 512 k-points) to 45 s (12 atoms, 256 k-points) on 16 vCPUs (AMD EPYC), summing to 13 min.", "phonopy, phonon spectrum and thermal properties from given force constants (6 atoms): 2 s on 4 vCPUs (AMD EPYC).", "phonopy, phonon density of states from given force constants (6 atoms): 2 s on 4 vCPUs (AMD EPYC).", "Together these used 3.5 vCPU-hours."]}}